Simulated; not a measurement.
{"property": "charge levels of a point defect", "host": "wurtzite AlN", "formula": "AlN", "space_group": "P6_3mc", "defect": "Hf on a site of Al", "symbol": "Hf_Al", "method": "The defects' values and the gaps are calculated by DFT, and not measured. The main ones are the hybrid HSE06's, with PBE0's and r²SCAN's beside them where those were obtained. The program is the DFT code, a plane-wave PAW code, at 420 eV, with one mean-value k-point in each supercell. In every functional the cell is held at r²SCAN's lattice, and the host's sites and the distances between them are r²SCAN's. At each charge r²SCAN relaxed many starts in the small cell (sites, bonds made or broken, spins and random moves), and the best of those in the main cell. HSE06 then relaxed the best few at the charges that might be stable, with further starts where a carrier might settle on one atom. PBE0, whose gap is wider, relaxed HSE06's lowest states again. Charged cells have Kumagai and Oba's correction (Phys. Rev. B 89, 195205), by our own code, with the static permittivity. Band edges are the perfect crystal's in the same functional, a hybrid's from a coarse mesh plus r²SCAN's change to a fine one, and they aren't shifted to the measured gap. As a check of the size, r²SCAN's lowest structures were relaxed again in the large cell. There is no spin–orbit coupling, dispersion term or vibrational energy. Each run's spin is collinear and fixed. Open shells with no net spin were tried only on dangling bonds in a covalent crystal, or where some moments had turned over by themselves. Holes on separate anions were mostly tried only with parallel spins, so their net spin is undecided.", "known_error": "Against 60 measured levels of pairs, most of them in Si and none a deep one in an oxide, this method's HSE06 missed by 0.09 eV on average and by at most 0.42, so close levels or spins may be in the wrong order, and 14 of the 60 came out metastable or at or beyond a band's edge. Against 18 measured binding energies HSE06 missed by 0.21 eV on average and by at most 0.74, nearly always binding too strongly. Other functionals' values weren't checked against measurements. Levels in wide-gap oxides and nitrides are probably less sure, since they move with the share of exact exchange. The large cell moved about 95% of r²SCAN's levels and bindings by 0.09 eV or less, though it tends to move a layered host's further. Searching 61 defects again, with three times the random moves, found a lower state in HSE06 for 5 of them, by 0.2 to 0.5 eV, and at 7 of 183 stable charges.", "definitions": "Each charge has the lowest sites, shape and spin that were found for it, so a level may join states on unlike sites. Levels are thermodynamic. Stable charges, structures and unlabelled values are HSE06's. A level at or just beyond an edge is of a localised state, and may lie inside the real gap, above all where HSE06's is too narrow. Another functional's values are for the same charges, from its own valence band, and may lie outside its own gap. They're left out where no such state was obtained in it, or its lowest isn't counted. A state isn't counted if a carrier has over 30% of its weight spread on the far half of the atoms, so shallow, hydrogen-like levels are missing, and such a donor or acceptor shows as charged across the gap. Nor is one in which the host breaks down at an extreme charge, by joining its anions with more holes than the parts bring or by further atoms leaving their sites, though most that have a milder charge's shape do count, as do most pairs with v_O at +2. Such states weren't searched in full. A state's energy is its cell's less the perfect cell's, with its electrons exchanged at the valence band's top and no reservoir for its atoms. Its nearest atoms are in Å from its middle. An atom's moment is the spin in its share of the cell, which can be a neighbour's dangling bond's. A small v is a vacancy.", "notes_with_values_in_HSE06_unless_they_name_another_method": ["Some of these results are doubtful; see the notes after them."], "band_gap_eV": {"HSE06": 5.6, "PBE0": 6.32, "r2SCAN": 4.88}, "stable_charges_in_HSE06": [1, 0, -1], "charge_transition_levels": [{"transition": "(+1/0)", "above_valence_band_eV": {"HSE06": 4.94, "PBE0": 5.32, "r2SCAN": 4.33, "r2SCAN_in_the_large_cell": 4.34}, "below_conduction_band_in_HSE06_eV": 0.66}, {"transition": "(0/-1)", "above_valence_band_eV": {"HSE06": 5.45, "PBE0": 5.83, "r2SCAN": 4.87, "r2SCAN_in_the_large_cell": 4.87}, "below_conduction_band_in_HSE06_eV": 0.15}], "states": [{"method": "HSE06", "charge": 1, "stable_for_fermi_levels_eV": [0.0, 4.94], "net_spin_μB": 0, "structure": "One Hf lies on a 4-fold site of Al, with 5 N at 2.02 to 2.92 Å.", "energy_eV": {"HSE06": -15185.861}, "of_which_Kumagai_Oba_correction_eV": 0.417, "nearest_atoms": ["Hf 0.00 0.00 0.00", "N -1.68 -0.97 -0.56", "N 1.68 -0.97 -0.56", "N 0.00 1.94 -0.56", "N 0.00 0.00 2.04"]}, {"method": "HSE06", "charge": 0, "stable_for_fermi_levels_eV": [4.94, 5.45], "net_spin_μB": 1, "structure": "One Hf lies on a 4-fold site of Al, with 5 N at 2.03 to 2.94 Å. Its largest moments, in μB, are 0.33 on Hf.", "energy_eV": {"HSE06": -15180.923}, "of_which_Kumagai_Oba_correction_eV": 0, "nearest_atoms": ["Hf 0.00 0.00 0.00", "N 1.74 0.83 -0.63", "N -1.74 0.83 -0.63", "N 0.00 -0.16 2.09", "N 0.00 -2.06 -0.53"]}, {"method": "HSE06", "charge": -1, "stable_for_fermi_levels_eV": [5.45, 5.6], "net_spin_μB": 2, "structure": "One Hf lies on a 4-fold site of Al, with 5 N at 2.06 to 2.80 Å. Its largest moments, in μB, are 0.70 on Hf, 0.10 on N and 0.10 on N.", "energy_eV": {"HSE06": -15175.473}, "of_which_Kumagai_Oba_correction_eV": -0.016, "nearest_atoms": ["Hf 0.00 0.00 0.00", "N 0.28 1.99 -0.46", "N -1.58 -1.25 -0.46", "N 1.85 -1.08 -0.42", "N 0.16 -0.10 2.18"], "next_state_found": {"method": "HSE06", "higher_by_eV": {"HSE06": 0.08}, "net_spin_μB": 0, "structure": "One Hf lies on a 4-fold site of Al, with 4 N at 2.04 to 2.21 Å."}}, {"method": "HSE06", "charge": -2, "stable_for_fermi_levels_eV": null, "net_spin_μB": 1, "structure": "One Hf lies 0.32 Å from a 4-fold site of Al, with 5 N at 2.06 to 2.83 Å. Its largest moments, in μB, are 0.36 on Hf.", "energy_eV": {"HSE06": -15169.469}, "of_which_Kumagai_Oba_correction_eV": 0.357}, {"method": "HSE06", "charge": -3, "stable_for_fermi_levels_eV": null, "net_spin_μB": 2, "structure": "One Hf lies 0.32 Å from a 4-fold site of Al, with 4 N at 2.03 to 2.25 Å. Its largest moments, in μB, are 0.71 on Hf.", "energy_eV": {"HSE06": -15163.115}, "of_which_Kumagai_Oba_correction_eV": 1.076}], "search": {"charges_tried": [-3, -2, -1, 0, 1, 2, 3], "r2SCAN_relaxations_in_the_small_cell": 378, "r2SCAN_relaxations_in_the_main_cell": 29, "HSE06_relaxations": 13}, "host_crystal": {"lattice": "relaxed in r²SCAN", "primitive_cell_Å": ["3.1066 0.0000 0.0000", "-1.5533 2.6904 0.0000", "0.0000 0.0000 4.9785"], "atoms_Å": ["Al 0.0000 1.7936 0.0010", "Al 1.5533 0.8968 2.4902", "N 0.0000 1.7936 1.9008", "N 1.5533 0.8968 4.3900"], "static_permittivity_in_r2SCAN_xx_yy_zz": [7.7, 7.7, 9.1], "supercells": {"small": {"atoms": 72, "nearest_image_Å": 9.6}, "main": {"atoms": 160, "nearest_image_Å": 12.4, "matrix": [[-4, 0, 0], [1, -2, 2], [2, 5, 0]], "k_point": [0.188, 0.145, 0.25]}, "large": {"atoms": 320, "nearest_image_Å": 15.9}}}, "notes_on_the_results": {"notes_with_values_in_HSE06_unless_they_name_another_method": ["Hf_Al(-1) has another spin within 0.1 eV, so its spin is undecided."]}, "run_times": ["search of many r²SCAN relaxations, four at a time, in the small cell, 7 runs (72 atoms): 342 to 1,309 s each on 16 vCPUs (AMD EPYC).", "r²SCAN relaxation, in the main cell, 30 runs: 26 to 189 s each on 8 vCPUs (AMD EPYC).", "HSE06 band edges, in the primitive cell (4 atoms): 8 s on 32 vCPUs (AMD EPYC).", "r²SCAN band edges, in the primitive cell, 2 runs (4 atoms): 6 to 10 s each on 32 vCPUs (AMD EPYC).", "HSE06 relaxation, in the main cell, 14 runs: 5 to 11 s each on one H100.", "r²SCAN relaxation, in the large cell: 29 s on 32 vCPUs (AMD EPYC).", "r²SCAN relaxation, in the large cell, 4 runs: 4 to 9 s each on one H100.", "PBE0 relaxation, in the main cell, 5 runs: 4 to 7 s each on one H100.", "PBE0 band edges, in the primitive cell (4 atoms): 9 s on 32 vCPUs (AMD EPYC)."]}